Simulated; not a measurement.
{"formula": "NaCl", "space_group": "Fm-3m", "property": "sound speeds, the Debye temperature, and rough estimates of the thermal conductivity", "method": {"name": "Christoffel's equation for sound, starting from the crystal as relaxed in LAK", "program": "VASP 6.6.1", "run_in": "LAK", "by_quantity": ["Debye temperature, longitudinal speed of sound, transverse speed of sound: LAK, from the elastic constants"], "in_general": "The elastic constants, from strained cells in the ground state's own method, give the speeds and the Debye temperature. Cahill's model gives the conductivity of a glass, and Slack's formula a rough one for the crystal, with no scattering calculated and the anharmonicity guessed from Poisson's ratio. In our test on 51 measured crystals, with r²SCAN's elastic constants, Slack's was typically off by a factor of 2.6, either way. The ground state's own program gives the stresses. Our own scripts fit the elastic constants to them, and apply the published formulas."}, "values": {"longitudinal_sound_speed_of_a_polycrystal_in_km/s": 5.02, "shear_sound_speed_of_a_polycrystal_in_km/s": 2.88, "Debye_mean_of_the_sound_speeds_in_km/s": 3.16, "highest_sound_speed_in_any_direction_in_km/s": 5.57, "lowest_sound_speed_in_any_direction_in_km/s": 2.49, "acoustic_impedance_of_a_polycrystal_in_MRayl": 11.4, "Debye_temperature_from_the_elastic_constants_in_K": 339, "least_lattice_thermal_conductivity_at_300_K_by_Cahill's_model_in_W/(m_K)": 0.72, "lattice_thermal_conductivity_at_300_K_by_Slack's_formula_in_W/(m_K)": 9.1}, "structure": {"cell": {"a": 5.553}, "sites": [["Na", "4a", 0, 0, 0], ["Cl", "4b", 0.5, 0.5, 0.5]], "relaxed_in": "LAK", "starting_structure": "a measured one from the Crystallography Open Database"}, "notes_on_the_results": {"notes": ["Sound, from the elastic constants by VASP's LAK: in a polycrystal 5.02 km/s lengthwise and 2.88 in shear, from a bulk modulus of 32.0 GPa, a shear modulus of 18.8 GPa and a density of 2.27 g/cm³. Its acoustic impedance is 11.4 MRayl.", "The three waves' speeds in km/s are 5.57, 2.49 and 2.49 along a. Over all directions they range from 2.49 to 5.57.", "Debye temperature: 339 K, from a mean speed of 3.16 km/s, which is over the single crystal's directions and weights the slowest waves most.", "Cahill's model gives 0.72 W/(m K) at 300 K for the conductivity that its lattice would have as a glass, which is roughly the least that it could have.", "Slack's formula gives 9.1 W/(m K) at 300 K, for 2 atoms in the primitive cell and a Grüneisen parameter of 1.52, which is only guessed from Poisson's ratio, 0.25. No scattering of phonons was calculated."]}, "run_times": {"this_calculation": ["The learned potential PET-OMat, finite-difference Hessian to precondition DFT's relaxation, 2 runs (2 atoms): 1 s each on 4 vCPUs (AMD EPYC).", "VASP, LAK relaxation in a fixed cell for the elastic constants, 2 runs (2 atoms, 432 k-points, 1 step): 37 s each on 4 vCPUs (AMD EPYC).", "Together these used 5.1 vCPU-minutes."]}}